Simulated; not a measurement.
{"fragment": "Si3H8", "formula": "Si3H8", "covered_by": "Si*, 12 in the cell, or 7.6 a nm²", "face": "IrSi(011)", "about": "Part of a network of reactions for the thermal atomic layer deposition of IrSi on itself. The slab was cut from the crystal at rev-vdW-DF2's lattice (a = 5.556, b = 3.295, c = 6.265 Å), and is 7.4 Å thick, with its lowest 50% of atoms held and Si outermost. In rev-vdW-DF2 it had the lowest surface energy, by only 1 to 3%, of 38 endings of 9 low-index faces that aren't polar, each in its smallest cell, at chemical potentials midway between those of the film's equilibria with its two neighbouring solids. In rev-vdW-DF2's tests of this slab with Cl, CO and an adatom, a finer k-mesh than the energies' moved an energy of adsorption by up to 0.03 eV (1.6%), and more held layers by 0.07 eV (4.1%), where the percentages are of those energies' mean size.", "method": "Plane-wave PAW DFT in our DFT code. rev-vdW-DF2 made the structures and vibrations, from starts that learned potentials proposed, and r²SCAN+rVV10, optB88-vdW and RPBE are single points on those structures. optB88-vdW is close kin to rev-vdW-DF2, so their agreement shows little. RPBE has no dispersion, so it binds large fragments too weakly, to the slab and to each other. A star marks what is adsorbed. Energies are electronic, with no zero-point energy unless they say so. PET-MAD ran with D3 dispersion. The slab is Ir48Si48, with its lowest 48 atoms held, in a cell of 1.57 nm² by 27.5 Å, with a dipole correction. Its k-mesh is 2×2 shifted for structures and 2×2 shifted for energies, which are extrapolated from a Gaussian smearing of 0.2 eV. Each energy had a search for lower electronic states. rev-vdW-DF2's also tested for a magnet, and the other methods have spin only where it found one. In a bond or a structure the slab's atoms are marked (s) and the layer's (l), and z is from the slab's highest atom under the layer alone. Atoms count as bonded within 1.22 times the sum of their covalent radii plus 0.1 Å, and hollows of different stacking aren't told apart. Wavenumbers are with the slab held still, so by the reduced mass the stretch of a bond to one of its atoms is too low, by up to about half where that atom is much the lighter. The layer is held still too, so the stretch of a heavy atom's bond to one of its light atoms can be several times too low. The layer serves as the surface. Its atoms stay near their places in the lowest arrangement found in which all touch the slab, and none of the slab's moves by over about 1.8 Å. Each energy is taken against that layer alone. Whatever the equation names is added to the whole layer. Whether such a layer would form, or last at a process's temperature, isn't tested here.", "the_layer_alone_in_rev-vdW-DF2": {"copies_by_their_bonds": {"Si to 2 Ir and 1 Si": 8, "Si to 2 Ir": 4}, "contacts_of_bonding_length_between_copies": {"Si–Si": 12}}, "known_errors": ["Against 9 binding energies of H, O and small molecules on Ru, Rh and Ir, derived from measurements, the mean absolute error was 0.33 eV (29% of the mean size) in rev-vdW-DF2, 0.49 (43%) in r²SCAN+rVV10, 0.33 (29%) in optB88-vdW and 0.29 (25%) in RPBE. In rev-vdW-DF2, all of them were too strong. RPBE's error is mostly that of NH₃ and two alkanes, which it binds too weakly or not at all. In rev-vdW-DF2, 7 differences between them of over 0.2 eV (0.61 on average) were 25% off, and 100% had the right sign. So rev-vdW-DF2 missed our pass mark (0.2 eV and 25%, with differences under 50% off and 85% right in sign). Trends between faces are barely tested. No measured case had a halogen, a precursor or a large ligand, or was on Mo or a compound.", "That check is of clean faces. Among spectators only two values were checked, water's binding among O on Ru and CO's barrier to burning among O on Rh (with 0.44 of a layer, against the measured 0.5), and the mean absolute error was 0.18 eV (20% of the mean size) in rev-vdW-DF2, 0.33 (37%) in r²SCAN+rVV10, 0.18 (21%) in optB88-vdW and 0.27 (30%) in RPBE. These are too few for a pass.", "A lower arrangement may exist. A fragment that is no step's reactant has seldom had such a start.", "Of 161 random states and tops on covered faces, a search twice as long from another seed found one lower by over 0.1 eV for 29 (18%), by 1.12 eV at most, and only a higher one for 25. It found one for 1 of the 2 that had none.", "In 14 random cases with no spin in the narrower cells, VASP's r²SCAN+rVV10 gave the saddles' heights over their two ends within 0.008 eV of this program's on average (1.0% of their mean size), and 0.04 eV at worst."], "search": "The learned potential PET-MAD relaxed 112 starts, and then 64 changes to the lowest. The starts brought the free molecule down onto the layer, so a lower form may lie behind a barrier. Another learned potential relaxed the lowest again, with more starts. DFT relaxed 5 of the proposed structures.", "reaction": "Si3H8(g) → Si3H8*", "its_energy_eV": {"covered": {"rev-vdW-DF2": -0.6, "r²SCAN+rVV10": -0.6, "optB88-vdW": -0.68, "RPBE": 0.36, "range": "1.04 eV, 186% of their mean size (0.08 eV without RPBE)", "signs": "differ, but only by RPBE's"}, "clean": {"rev-vdW-DF2": -0.59, "r²SCAN+rVV10": -0.7, "optB88-vdW": -0.63, "RPBE": 0.42}}, "rise_from_the_clean_face_eV": {"rev-vdW-DF2": 0.0, "r²SCAN+rVV10": 0.1, "optB88-vdW": -0.05, "RPBE": -0.06, "range": "0.16 eV, of values near zero (0.15 eV without RPBE)", "signs": "differ"}, "in_rev-vdW-DF2": {"bonded": "no bond to the slab", "bonded_on_the_clean_face": "H to 1 Ir", "bonds_to_the_slab_Å": "none, and the nearest contact is 2.95 Å", "own_bonds_Å": {"Si1–H2": 1.5, "Si1–H3": 1.5, "Si1–H4": 1.5, "Si1–Si5": 2.36, "Si5–H6": 1.5, "Si5–H7": 1.5, "Si5–Si8": 2.36, "Si8–H9": 1.5, "Si8–H10": 1.5, "Si8–H11": 1.5}, "bader_charge_e": -0.06, "bader_charges_e": {"Si1": 1.91, "Si5": 1.29, "Si8": 1.92}, "work_function_eV": {"the_layer_alone": 4.72, "with_it": 4.71}, "wavenumbers_cm-1": "33 34 50 62 83 87 121 142 164 333 361 426 448 463 520 549 669 684 830 850 885 890 899 910 913 2095 2096 2100 2118 2128 2130 2135 2143", "structure_Å": "Si1 0.00 0.00 3.72; H2 1.02 0.94 3.15; H3 -0.75 0.72 4.80; H4 -0.99 -0.32 2.64; Si5 1.03 -1.93 4.60; H6 0.18 -3.13 4.30; H7 1.06 -1.78 6.10; Si8 3.25 -2.36 3.94; H9 3.90 -3.24 4.96; H10 3.35 -3.05 2.62; H11 4.03 -1.08 3.85"}, "notes": ["Si3H8* is bound differently on the clean face (H to 1 Ir), so the two faces' values are of unlike states."], "doubts": ["Some of these results are doubtful; see the notes after them."], "notes_on_the_results": {"doubts": ["In rev-vdW-DF2 3 of 5 starts of Si3H8* on the clean face didn't stay as they were. The lowest of those became SiH3SiH2SiH2* + H*, 0.68 eV below the given state, which may be short-lived.", "On PET-MAD 49 of 112 starts of Si3H8* on the clean face broke up, so it may split as it lands. Its state is only the lowest that stayed whole."]}, "run_times": ["a search for a fragment's layers with the learned potential PET-MAD (132 atoms): 5,184 s on 16 vCPUs (AMD EPYC).", "anneals by molecular dynamics, and relaxations with a learned potential, and not DFT (108 atoms): 85 s on one shared H100.", "relaxations with a learned potential, and not DFT, 2 runs (108 to 119 atoms): 2 to 25 s each on one shared H100.", "rev-vdW-DF2 relaxation of a slab in our DFT code, 9 runs (108 to 119 atoms): 117 to 484 s each on 16 vCPUs (AMD EPYC).", "rev-vdW-DF2 single point on a slab in our DFT code, with a search for lower electronic states, 4 runs (108 to 119 atoms): 28 to 1,047 s each on 16 vCPUs (AMD EPYC, Intel Xeon).", "a search for a fragment's poses with the learned potential PET-MAD (119 atoms): 704 s on 16 vCPUs (AMD EPYC).", "r²SCAN+rVV10 single point on a slab in our DFT code, with a search for lower electronic states, 2 runs (108 to 119 atoms): 169 to 222 s each on 16 vCPUs (AMD EPYC, Intel Xeon).", "optB88-vdW single point on a slab in our DFT code, with a search for lower electronic states, 2 runs (108 to 119 atoms): 62 to 82 s each on 16 vCPUs (AMD EPYC, Intel Xeon).", "RPBE single point on a slab in our DFT code, with a search for lower electronic states, 2 runs (108 to 119 atoms): 29 to 34 s each on 16 vCPUs (AMD EPYC).", "rev-vdW-DF2 force constants of an adsorbate by finite differences in our DFT code, 2 runs (119 atoms): 650 to 908 s each on 16 vCPUs (AMD EPYC, Intel Xeon)."]}